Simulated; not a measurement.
{"material": "OsB₂ on Ge(110)", "family": "metallic compounds on silicon and germanium", "design": {"semiconductor": "Ge", "face": "(110)", "contact": "OsB2"}, "name": "OsB₂ on Ge(110)", "semiconductor": "Ge", "semiconductor_face": "(110)", "contact": "OsB2", "contact_structure": "relaxed from COD 1510804", "contact_space_group": "Pmmn", "spin": "none, so any magnetic order is left out", "terminating_element": null, "segregated_element": null, "method": "Periodic cells of alternating semiconductor and contact, each with two interfaces and its own orientation of the contact, which takes the strain. The learned potential PET-MAD chose each cell's endings and arrangement. Our DFT code then relaxed all but the semiconductor's middle in r²SCAN (PAW, 480 eV). A barrier joins r²SCAN's Fermi level to the bulk's HSE06 band edges through the electrostatic potential in that middle, with spin–orbit coupling in the valence edge. It and the interface energy are means of the cell's two interfaces. The interface energy is against the bulk semiconductor and the strained contact, whose strain energy is the learned potential's, at the chemical potentials given, which are in the middle of any range that is left free, and against the pure element for any added atoms. That with no reservoir has each cell at the potentials that favour it least, of those that the two crystals allow. A relaxation has settled once its forces are under 0.12 eV/Å and the next step promises under 0.03 eV, or once they are under 0.35 eV/Å and two steps have gained under 0.03 eV.", "check_against_measurements": {"summary": "This method failed its comparison with measurements on such contacts. Against published barriers of 12 compound contacts on Si and Ge, half of them sputtered nitrides and most with one reading, it was 0.30 eV off (root mean square). The difference between two contacts was 0.36 eV off, which is worse than the 0.26 eV of predicting none, and had the right sign in only 7 of 18 pairs that differ by 0.2 eV or more. Three of the nitrides, including the worst miss, had an amorphous layer at the interface, which the calculation lacks, but it fails without them too. SiGe and interface energies are unchecked. So these values are this method's, and aren't known to be a real contact's.", "properties": {}}, "known_limit": "In the comparison with measurements, six of the seven contacts on Ge whose electron barriers were calculated under 0.35 eV measure 0.49 to 0.60 eV. So a low calculated electron barrier on Ge, or a high one for holes, is probably not a real contact's.", "notes": ["every interface is clean and at 0 K; the search lets the outer 3 to 4 Å of each crystal mix, which for a reactive metal can take up most or all of the contact, as that may be only 11 Å thick", "the search is short and can miss the lowest arrangement, and the barriers have no image lowering or band bending", "the k-mesh is shifted to leave out the zone's centre, so states at a band's very edge aren't sampled; a negative barrier means that the Fermi level lies in the band, and its size is rough", "VASP supplied the band edges' small steps from the k-mesh to the true extrema, and the spin–orbit shift"], "caution": "Some of these results are doubtful; see the notes after them.", "electron_barrier_eV": 0.55, "hole_barrier_eV": 0.1, "hse06_band_gap_eV": 0.65, "interface_energy_J_per_m2": 1.39, "interface_energy_with_no_reservoir_J_per_m2": 1.56, "values_are": "means over the cells", "cells_without_a_result": 0, "barrier_standard_error_eV": 0.07, "barrier_standard_error_is": "from these cells' scatter", "chemical_potentials_against_the_elements_eV": {"Ge": 0.0, "Os": -0.35, "B": -0.17}, "cells": [{"contact_face": "(110)", "contact_strains_percent": [3.3, -1.5], "area_angstrom2": 45.6, "formula": "B48Ge52Os24", "electron_barrier_eV": 0.33, "hole_barrier_eV": 0.32, "interface_energy_J_per_m2": 1.25, "k_mesh": [4, 4, 1], "largest_force_eV_per_angstrom": 0.042, "relaxation_settled": true, "thickest_mixed_layer_angstrom": 0.0, "contact_atoms": 72, "contact_atoms_over_3.6_angstrom_from_the_semiconductors": 48, "structure_from_the_learned_potential": {"lattice_angstrom": [[4.013, 5.676, 0.0], [-4.013, 5.676, 0.0], [-0.593, -3.285, 41.043]], "species": ["Os", "Os", "Os", "Os", "B", "B", "B", "B", "B", "B", "B", "B", "Os", "Os", "Os", "Os", "B", "B", "B", "B", "Ge", "Ge", "Ge", "Ge", "Ge", "Ge", "Ge", "Ge", "Ge", "Ge", "Ge", "Ge", "Ge", "Ge", "Ge", "Ge", "Ge", "Ge", "Ge", "Ge", "Ge", "Ge", "Ge", "Ge", "Ge", "Ge", "Ge", "Ge", "Ge", "Ge", "Ge", "Ge", "Ge", "Ge", "Ge", "Ge", "Ge", "Ge", "Ge", "Ge", "Ge", "Ge", "Ge", "Ge", "Ge", "Ge", "Ge", "Ge", "Ge", "Ge", "Ge", "Ge", "B", "B", "B", "B", "Os", "Os", "Os", "Os", "B", "B", "B", "B", "B", "B", "B", "B", "Os", "Os", "Os", "Os", "B", "B", "B", "B", "B", "B", "B", "B", "Os", "Os", "Os", "Os", "B", "B", "B", "B", "B", "B", "B", "B", "Os", "Os", "Os", "Os", "B", "B", "B", "B", "B", "B", "B", "B"], "cartesian_positions_angstrom": [[1.893, 6.096, -16.878], [-2.12, 6.096, -16.878], [0.653, 8.947, -16.852], [0.653, 3.271, -16.852], [-0.177, 10.967, -16.411], [-0.177, 5.291, -16.41], [-1.29, 2.451, -16.406], [-1.29, 8.126, -16.406], [-0.171, 8.53, -14.847], [-0.171, 2.855, -14.847], [-1.313, 5.662, -14.835], [2.7, 5.662, -14.835], [-3.347, 4.912, -14.464], [0.666, 4.912, -14.464], [1.903, 7.652, -14.448], [-2.11, 7.652, -14.448], [-0.146, 6.853, -14.104], [-0.146, 1.177, -14.104], [-1.275, 4.02, -13.973], [2.739, 4.02, -13.973], [1.91, 8.462, -12.041], [1.91, 2.787, -12.041], [-0.02, 4.283, -12.021], [-0.02, 9.959, -12.021], [0.001, 0.028, -10.045], [0.001, 5.704, -10.045], [-1.989, 7.086, -10.021], [2.024, 7.086, -10.021], [-0.0, 9.939, -8.042], [-0.0, 4.263, -8.042], [2.006, 8.515, -8.029], [2.006, 2.839, -8.029], [-2.007, 7.095, -6.02], [2.007, 7.095, -6.02], [-4.013, 5.676, -6.02], [0.0, 5.676, -6.02], [0.0, 9.932, -4.013], [0.0, 4.257, -4.013], [-2.007, 8.514, -4.013], [-2.007, 2.838, -4.013], [-2.007, 7.095, -2.007], [2.007, 7.095, -2.007], [-4.013, 5.676, -2.007], [0.0, 5.676, -2.007], [0.0, 9.932, 0.0], [0.0, 4.257, 0.0], [-2.007, 8.514, 0.0], [-2.007, 2.838, 0.0], [-2.007, 7.095, 2.007], [2.007, 7.095, 2.007], [-4.013, 5.676, 2.007], [0.0, 5.676, 2.007], [0.0, 9.932, 4.013], [0.0, 4.257, 4.013], [-2.007, 8.514, 4.013], [-2.007, 2.838, 4.013], [-2.007, 7.095, 6.02], [2.007, 7.095, 6.02], [-4.013, 5.676, 6.02], [0.0, 5.676, 6.02], [0.002, 9.93, 8.028], [0.002, 4.254, 8.028], [-2.005, 8.506, 8.044], [2.008, 8.505, 8.044], [-0.014, 11.357, 10.02], [-0.014, 5.682, 10.02], [2.009, 7.064, 10.046], [-2.004, 7.064, 10.046], [2.029, 8.485, 12.024], [-1.985, 8.485, 12.023], [0.098, 4.306, 12.039], [0.097, 9.982, 12.039], [-0.723, 3.065, 13.97], [-0.723, 8.74, 13.97], [2.155, 5.907, 14.11], [-1.858, 5.907, 14.109], [0.11, 5.108, 14.448], [0.11, 10.784, 14.448], [1.347, 2.174, 14.461], [1.347, 7.85, 14.461], [-0.688, 1.422, 14.829], [-0.688, 7.098, 14.829], [2.185, 4.23, 14.845], [-1.829, 4.23, 14.845], [-0.709, 4.637, 16.407], [-0.709, 10.313, 16.407], [-1.822, 7.472, 16.409], [2.191, 7.472, 16.409], [1.361, 3.818, 16.852], [-2.653, 3.818, 16.852], [0.123, 0.994, 16.874], [0.123, 6.669, 16.874], [2.193, 5.831, 17.325], [-1.821, 5.831, 17.325], [-0.714, 2.998, 17.332], [-0.714, 8.673, 17.332], [-1.845, 3.362, 18.826], [2.168, 3.362, 18.826], [3.29, 6.205, 18.836], [-0.723, 6.205, 18.836], [-2.667, 5.37, 19.278], [1.346, 5.37, 19.278], [0.097, 2.55, 19.315], [0.097, 8.226, 19.315], [2.164, 7.391, 19.766], [-1.849, 7.391, 19.766], [-0.728, 4.557, 19.776], [-0.728, 10.233, 19.776], [-1.863, 4.919, 21.266], [2.15, 4.919, 21.266], [-0.741, 2.086, 21.274], [-0.741, 7.761, 21.274], [-2.686, 6.926, 21.725], [1.327, 6.926, 21.725], [0.079, 4.108, 21.762], [0.079, 9.784, 21.762], [-1.867, 3.273, 22.205], [2.146, 3.273, 22.206], [-0.746, 6.114, 22.217], [3.267, 6.114, 22.217], [-1.88, 6.479, 23.712], [2.134, 6.479, 23.712], [-0.77, 3.648, 23.717], [-0.77, 9.323, 23.717]]}, "structure_relaxed_in_r2scan": {"lattice_angstrom": [[4.013, 5.676, 0.0], [-4.013, 5.676, 0.0], [-0.508, -3.283, 41.007]], "species": ["Os", "Os", "Os", "Os", "B", "B", "B", "B", "B", "B", "B", "B", "Os", "Os", "Os", "Os", "B", "B", "B", "B", "Ge", "Ge", "Ge", "Ge", "Ge", "Ge", "Ge", "Ge", "Ge", "Ge", "Ge", "Ge", "Ge", "Ge", "Ge", "Ge", "Ge", "Ge", "Ge", "Ge", "Ge", "Ge", "Ge", "Ge", "Ge", "Ge", "Ge", "Ge", "Ge", "Ge", "Ge", "Ge", "Ge", "Ge", "Ge", "Ge", "Ge", "Ge", "Ge", "Ge", "Ge", "Ge", "Ge", "Ge", "Ge", "Ge", "Ge", "Ge", "Ge", "Ge", "Ge", "Ge", "B", "B", "B", "B", "Os", "Os", "Os", "Os", "B", "B", "B", "B", "B", "B", "B", "B", "Os", "Os", "Os", "Os", "B", "B", "B", "B", "B", "B", "B", "B", "Os", "Os", "Os", "Os", "B", "B", "B", "B", "B", "B", "B", "B", "Os", "Os", "Os", "Os", "B", "B", "B", "B", "B", "B", "B", "B"], "cartesian_positions_angstrom": [[1.863, 6.084, -16.835], [-2.15, 6.084, -16.835], [0.617, 8.916, -16.872], [0.617, 3.24, -16.872], [-0.21, 10.964, -16.378], [-0.21, 5.289, -16.378], [-1.316, 2.458, -16.385], [-1.316, 8.134, -16.385], [-0.172, 8.504, -14.821], [-0.172, 2.828, -14.821], [-1.333, 5.638, -14.772], [2.68, 5.638, -14.772], [-3.364, 4.9, -14.424], [0.649, 4.9, -14.424], [1.904, 7.644, -14.419], [-2.109, 7.644, -14.419], [-0.156, 6.859, -14.086], [-0.156, 1.183, -14.086], [-1.291, 4.005, -13.966], [2.722, 4.005, -13.966], [1.929, 8.464, -12.023], [1.929, 2.788, -12.023], [0.008, 4.293, -12.005], [0.008, 9.968, -12.005], [0.022, 0.028, -10.014], [0.022, 5.704, -10.014], [-1.966, 7.091, -9.993], [2.048, 7.091, -9.993], [0.005, 9.94, -8.031], [0.005, 4.264, -8.031], [2.011, 8.52, -8.017], [2.011, 2.844, -8.017], [-2.007, 7.095, -6.02], [2.007, 7.095, -6.02], [-4.013, 5.676, -6.02], [0.0, 5.676, -6.02], [0.0, 9.932, -4.013], [0.0, 4.257, -4.013], [-2.007, 8.514, -4.013], [-2.007, 2.838, -4.013], [-2.007, 7.095, -2.007], [2.007, 7.095, -2.007], [-4.013, 5.676, -2.007], [0.0, 5.676, -2.007], [0.0, 9.932, 0.0], [0.0, 4.257, 0.0], [-2.007, 8.514, 0.0], [-2.007, 2.838, 0.0], [-2.007, 7.095, 2.007], [2.007, 7.095, 2.007], [-4.013, 5.676, 2.007], [0.0, 5.676, 2.007], [0.0, 9.932, 4.013], [0.0, 4.257, 4.013], [-2.007, 8.514, 4.013], [-2.007, 2.838, 4.013], [-2.007, 7.095, 6.02], [2.007, 7.095, 6.02], [-4.013, 5.676, 6.02], [0.0, 5.676, 6.02], [-0.008, 9.927, 8.019], [-0.008, 4.251, 8.019], [-2.015, 8.505, 8.033], [1.998, 8.506, 8.033], [-0.048, 11.354, 9.997], [-0.048, 5.679, 9.997], [1.977, 7.067, 10.018], [-2.036, 7.067, 10.018], [1.984, 8.477, 12.011], [-2.03, 8.477, 12.011], [0.062, 4.307, 12.03], [0.062, 9.983, 12.03], [-0.734, 3.085, 13.975], [-0.734, 8.761, 13.975], [2.144, 5.908, 14.095], [-1.869, 5.908, 14.095], [0.084, 5.122, 14.428], [0.084, 10.798, 14.428], [1.339, 2.191, 14.431], [1.339, 7.867, 14.431], [-0.692, 1.453, 14.78], [-0.692, 7.128, 14.78], [2.16, 4.263, 14.829], [-1.853, 4.263, 14.829], [-0.712, 4.633, 16.394], [-0.712, 10.308, 16.394], [-1.817, 7.478, 16.387], [2.196, 7.478, 16.387], [1.368, 3.851, 16.881], [-2.645, 3.851, 16.881], [0.122, 1.006, 16.844], [0.122, 6.682, 16.844], [2.199, 5.866, 17.32], [-1.814, 5.866, 17.32], [-0.709, 3.026, 17.321], [-0.709, 8.702, 17.321], [-1.814, 3.35, 18.817], [2.199, 3.35, 18.817], [3.31, 6.182, 18.814], [-0.703, 6.181, 18.814], [-2.642, 5.385, 19.294], [1.372, 5.385, 19.294], [0.123, 2.526, 19.303], [0.123, 8.202, 19.303], [2.194, 7.405, 19.758], [-1.819, 7.405, 19.758], [-0.704, 4.569, 19.762], [-0.704, 10.245, 19.762], [-1.834, 4.913, 21.255], [2.18, 4.913, 21.255], [-0.718, 2.077, 21.259], [-0.718, 7.753, 21.259], [-2.66, 6.956, 21.714], [1.353, 6.956, 21.714], [0.105, 4.097, 21.723], [0.105, 9.773, 21.723], [-1.833, 3.301, 22.203], [2.18, 3.301, 22.203], [-0.722, 6.132, 22.2], [3.291, 6.132, 22.2], [-1.828, 6.458, 23.696], [2.186, 6.458, 23.696], [-0.722, 3.618, 23.697], [-0.722, 9.294, 23.697]]}}, {"contact_face": "(010)", "contact_strains_percent": [-1.3, -1.5], "area_angstrom2": 45.6, "formula": "B48Ge52Os28", "electron_barrier_eV": 0.62, "hole_barrier_eV": 0.03, "interface_energy_J_per_m2": 1.33, "k_mesh": [4, 4, 1], "largest_force_eV_per_angstrom": 0.03, "relaxation_settled": true, "thickest_mixed_layer_angstrom": 0.0, "contact_atoms": 76, "contact_atoms_over_3.6_angstrom_from_the_semiconductors": 54, "structure_from_the_learned_potential": {"lattice_angstrom": [[4.013, 5.676, 0.0], [-4.013, 5.676, 0.0], [-2.011, -0.675, 41.819]], "species": ["Os", "Os", "Os", "Os", "B", "B", "B", "B", "B", "B", "B", "B", "Os", "Os", "Os", "Os", "Ge", "Ge", "Ge", "Ge", "Ge", "Ge", "Ge", "Ge", "Ge", "Ge", "Ge", "Ge", "Ge", "Ge", "Ge", "Ge", "Ge", "Ge", "Ge", "Ge", "Ge", "Ge", "Ge", "Ge", "Ge", "Ge", "Ge", "Ge", "Ge", "Ge", "Ge", "Ge", "Ge", "Ge", "Ge", "Ge", "Ge", "Ge", "Ge", "Ge", "Ge", "Ge", "Ge", "Ge", "Ge", "Ge", "Ge", "Ge", "Ge", "Ge", "Ge", "Ge", "Os", "Os", "Os", "Os", "B", "B", "B", "B", "B", "B", "B", "B", "Os", "Os", "Os", "Os", "B", "B", "B", "B", "B", "B", "B", "B", "Os", "Os", "Os", "Os", "B", "B", "B", "B", "B", "B", "B", "B", "Os", "Os", "Os", "Os", "B", "B", "B", "B", "B", "B", "B", "B", "Os", "Os", "Os", "Os", "B", "B", "B", "B", "B", "B", "B", "B"], "cartesian_positions_angstrom": [[0.894, 5.284, -16.186], [-3.119, 5.309, -16.18], [0.89, 2.467, -16.148], [0.893, 8.138, -16.135], [-1.06, 5.282, -15.267], [2.955, 5.322, -15.261], [-1.061, 2.473, -15.171], [-1.059, 8.146, -15.158], [0.034, 6.712, -14.734], [0.029, 1.05, -14.726], [0.048, 9.561, -14.721], [0.043, 3.88, -14.714], [-2.011, 6.7, -13.948], [2.039, 6.692, -13.912], [2.033, 3.93, -13.876], [-1.959, 3.939, -13.845], [-0.032, 5.394, -12.638], [-0.023, 10.701, -12.546], [-1.22, 2.455, -12.021], [1.314, 2.452, -12.015], [0.006, 5.754, -10.158], [4.013, 5.606, -10.059], [2.046, 7.097, -9.956], [-2.034, 7.084, -9.942], [0.001, 4.305, -8.102], [0.001, 9.898, -8.036], [-1.984, 2.852, -8.0], [1.986, 2.854, -7.997], [-2.007, 7.095, -6.02], [2.007, 7.095, -6.02], [-4.013, 5.676, -6.02], [0.0, 5.676, -6.02], [0.0, 9.932, -4.013], [0.0, 4.257, -4.013], [-2.007, 8.514, -4.013], [-2.007, 2.838, -4.013], [-2.007, 7.095, -2.007], [2.007, 7.095, -2.007], [-4.013, 5.676, -2.007], [0.0, 5.676, -2.007], [0.0, 9.932, 0.0], [0.0, 4.257, 0.0], [-2.007, 8.514, 0.0], [-2.007, 2.838, 0.0], [-2.007, 7.095, 2.007], [2.007, 7.095, 2.007], [-4.013, 5.676, 2.007], [0.0, 5.676, 2.007], [0.0, 9.932, 4.013], [0.0, 4.257, 4.013], [-2.007, 8.514, 4.013], [-2.007, 2.838, 4.013], [-2.007, 7.095, 6.02], [2.007, 7.095, 6.02], [-4.013, 5.676, 6.02], [0.0, 5.676, 6.02], [-0.024, 4.24, 7.998], [0.019, 9.917, 8.0], [2.005, 2.872, 8.035], [2.004, 8.466, 8.1], [-0.032, 5.682, 9.946], [0.032, 11.347, 9.957], [-2.012, 7.161, 10.058], [2.006, 7.018, 10.158], [-0.701, 4.642, 12.019], [0.775, 10.315, 12.023], [-2.038, 7.722, 12.555], [1.969, 7.38, 12.643], [0.04, 8.832, 13.846], [0.018, 3.163, 13.876], [0.026, 0.402, 13.915], [-0.01, 6.072, 13.952], [-1.971, 3.209, 14.71], [2.048, 3.204, 14.718], [-1.984, 6.04, 14.724], [2.035, 6.052, 14.731], [0.94, 4.622, 15.159], [-3.076, 4.619, 15.173], [0.941, 1.772, 15.263], [0.94, 7.486, 15.269], [2.895, 4.629, 16.134], [-1.12, 4.626, 16.148], [-1.115, 7.459, 16.18], [-1.115, 1.807, 16.185], [-3.067, 4.621, 17.08], [0.956, 1.789, 17.114], [0.949, 4.622, 17.077], [0.956, 7.465, 17.117], [-1.96, 3.219, 17.62], [-1.957, 6.033, 17.614], [2.056, 3.217, 17.614], [2.059, 6.036, 17.609], [0.108, 8.885, 18.537], [0.111, 0.366, 18.534], [0.108, 3.211, 18.534], [0.111, 6.04, 18.532], [-1.958, 3.211, 19.469], [-1.956, 6.042, 19.466], [2.054, 3.211, 19.467], [2.056, 6.042, 19.464], [-3.083, 4.627, 19.983], [0.93, 1.789, 19.977], [0.93, 4.628, 19.982], [0.93, 7.464, 19.977], [-1.132, 4.629, 20.914], [-1.133, 7.466, 20.906], [2.88, 4.628, 20.914], [-1.132, 1.79, 20.906], [-3.082, 4.626, 21.841], [0.931, 1.787, 21.835], [0.931, 4.626, 21.841], [0.931, 7.463, 21.835], [-1.958, 3.204, 22.35], [-1.957, 6.049, 22.354], [2.055, 3.204, 22.352], [2.058, 6.049, 22.352], [0.107, 8.883, 23.28], [0.11, 0.376, 23.284], [0.108, 3.205, 23.283], [0.11, 6.05, 23.282], [-1.962, 3.196, 24.198], [-1.956, 6.054, 24.209], [2.054, 3.198, 24.205], [2.055, 6.057, 24.204], [-3.059, 4.626, 24.701], [0.949, 1.792, 24.74], [0.955, 4.625, 24.703], [0.945, 7.469, 24.737]]}, "structure_relaxed_in_r2scan": {"lattice_angstrom": [[4.013, 5.676, 0.0], [-4.013, 5.676, 0.0], [-2.04, -0.641, 41.693]], "species": ["Os", "Os", "Os", "Os", "B", "B", "B", "B", "B", "B", "B", "B", "Os", "Os", "Os", "Os", "Ge", "Ge", "Ge", "Ge", "Ge", "Ge", "Ge", "Ge", "Ge", "Ge", "Ge", "Ge", "Ge", "Ge", "Ge", "Ge", "Ge", "Ge", "Ge", "Ge", "Ge", "Ge", "Ge", "Ge", "Ge", "Ge", "Ge", "Ge", "Ge", "Ge", "Ge", "Ge", "Ge", "Ge", "Ge", "Ge", "Ge", "Ge", "Ge", "Ge", "Ge", "Ge", "Ge", "Ge", "Ge", "Ge", "Ge", "Ge", "Ge", "Ge", "Ge", "Ge", "Os", "Os", "Os", "Os", "B", "B", "B", "B", "B", "B", "B", "B", "Os", "Os", "Os", "Os", "B", "B", "B", "B", "B", "B", "B", "B", "Os", "Os", "Os", "Os", "B", "B", "B", "B", "B", "B", "B", "B", "Os", "Os", "Os", "Os", "B", "B", "B", "B", "B", "B", "B", "B", "Os", "Os", "Os", "Os", "B", "B", "B", "B", "B", "B", "B", "B"], "cartesian_positions_angstrom": [[0.953, 5.259, -16.154], [-3.055, 5.288, -16.134], [0.939, 2.438, -16.104], [0.942, 8.111, -16.076], [-0.988, 5.272, -15.2], [3.029, 5.282, -15.189], [-1.007, 2.442, -15.115], [-1.011, 8.12, -15.125], [0.065, 6.695, -14.688], [0.07, 1.029, -14.674], [0.069, 9.523, -14.676], [0.08, 3.85, -14.674], [-1.989, 6.686, -13.892], [2.054, 6.64, -13.873], [2.056, 3.881, -13.842], [-1.937, 3.928, -13.835], [0.091, 5.288, -12.592], [0.102, 10.765, -12.524], [-1.277, 2.441, -11.976], [1.234, 2.446, -11.971], [-0.013, 5.734, -10.117], [4.005, 5.631, -10.016], [2.015, 7.089, -9.908], [-2.033, 7.101, -9.911], [-0.007, 4.292, -8.07], [-0.005, 9.895, -8.016], [-1.994, 2.858, -7.972], [1.983, 2.86, -7.968], [-2.007, 7.095, -6.02], [2.007, 7.095, -6.02], [-4.013, 5.676, -6.02], [0.0, 5.676, -6.02], [0.0, 9.932, -4.013], [0.0, 4.257, -4.013], [-2.007, 8.514, -4.013], [-2.007, 2.838, -4.013], [-2.007, 7.095, -2.007], [2.007, 7.095, -2.007], [-4.013, 5.676, -2.007], [0.0, 5.676, -2.007], [0.0, 9.932, 0.0], [0.0, 4.257, 0.0], [-2.007, 8.514, 0.0], [-2.007, 2.838, 0.0], [-2.007, 7.095, 2.007], [2.007, 7.095, 2.007], [-4.013, 5.676, 2.007], [0.0, 5.676, 2.007], [0.0, 9.932, 4.013], [0.0, 4.257, 4.013], [-2.007, 8.514, 4.013], [-2.007, 2.838, 4.013], [-2.007, 7.095, 6.02], [2.007, 7.095, 6.02], [-4.013, 5.676, 6.02], [0.0, 5.676, 6.02], [-0.034, 4.234, 7.973], [0.002, 9.911, 7.976], [1.991, 2.872, 8.022], [1.989, 8.475, 8.075], [-0.046, 5.662, 9.924], [-0.011, 11.351, 9.918], [-2.034, 7.134, 10.025], [1.974, 7.032, 10.127], [-0.799, 4.639, 11.986], [0.702, 10.32, 11.991], [-1.931, 7.672, 12.538], [2.072, 7.475, 12.606], [0.041, 8.831, 13.851], [0.02, 3.202, 13.859], [0.017, 0.442, 13.89], [-0.012, 6.073, 13.909], [-1.956, 3.233, 14.691], [2.046, 3.235, 14.694], [-1.966, 6.054, 14.691], [2.042, 6.063, 14.706], [0.965, 4.638, 15.143], [-3.044, 4.641, 15.132], [0.992, 1.801, 15.206], [0.989, 7.487, 15.217], [2.918, 4.647, 16.095], [-1.098, 4.644, 16.122], [-1.078, 7.471, 16.151], [-1.084, 1.823, 16.171], [-3.042, 4.638, 17.033], [0.985, 1.806, 17.068], [0.986, 4.639, 17.033], [0.981, 7.48, 17.076], [-1.939, 3.239, 17.582], [-1.937, 6.05, 17.577], [2.078, 3.237, 17.574], [2.08, 6.046, 17.571], [0.135, 8.895, 18.494], [0.136, 0.375, 18.493], [0.126, 3.221, 18.491], [0.133, 6.061, 18.492], [-1.94, 3.228, 19.417], [-1.939, 6.047, 19.418], [2.07, 3.233, 19.413], [2.076, 6.05, 19.416], [-3.052, 4.638, 19.938], [0.961, 1.803, 19.923], [0.969, 4.64, 19.942], [0.962, 7.476, 19.926], [-1.103, 4.634, 20.87], [-1.101, 7.47, 20.834], [2.912, 4.646, 20.879], [-1.103, 1.806, 20.842], [-3.052, 4.639, 21.785], [0.968, 1.8, 21.77], [0.96, 4.637, 21.789], [0.961, 7.477, 21.773], [-1.941, 3.212, 22.295], [-1.939, 6.066, 22.296], [2.069, 3.207, 22.299], [2.073, 6.069, 22.294], [0.133, 8.896, 23.218], [0.131, 0.378, 23.219], [0.125, 3.219, 23.22], [0.135, 6.065, 23.218], [-1.941, 3.201, 24.13], [-1.935, 6.07, 24.14], [2.076, 3.204, 24.137], [2.074, 6.067, 24.134], [-3.035, 4.636, 24.635], [0.983, 1.801, 24.678], [0.982, 4.634, 24.643], [0.968, 7.478, 24.679]]}}, {"contact_face": "(110)", "contact_strains_percent": [3.3, -1.5], "area_angstrom2": 68.3, "formula": "B63Ge78Os36", "electron_barrier_eV": 0.64, "hole_barrier_eV": 0.02, "interface_energy_J_per_m2": 1.52, "rough_electron_barriers_at_the_semiconductors_upper_and_lower_faces_from_the_field_in_its_middle_eV": [0.7, 0.57], "k_mesh": [4, 4, 1], "largest_force_eV_per_angstrom": 0.059, "relaxation_settled": true, "thickest_mixed_layer_angstrom": 0.0, "contact_atoms": 99, "contact_atoms_over_3.6_angstrom_from_the_semiconductors": 64, "structure_from_the_learned_potential": {"lattice_angstrom": [[4.013, 5.676, 0.0], [-8.027, 5.676, 0.0], [3.609, 0.21, 39.888]], "species": ["Os", "Os", "Os", "Os", "Os", "Os", "B", "B", "B", "B", "B", "B", "B", "B", "B", "B", "B", "B", "Os", "Os", "Os", "Os", "Os", "Os", "B", "B", "B", "Ge", "Ge", "Ge", "Ge", "Ge", "Ge", "Ge", "Ge", "Ge", "Ge", "Ge", "Ge", "Ge", "Ge", "Ge", "Ge", "Ge", "Ge", "Ge", "Ge", "Ge", "Ge", "Ge", "Ge", "Ge", "Ge", "Ge", "Ge", "Ge", "Ge", "Ge", "Ge", "Ge", "Ge", "Ge", "Ge", "Ge", "Ge", "Ge", "Ge", "Ge", "Ge", "Ge", "Ge", "Ge", "Ge", "Ge", "Ge", "Ge", "Ge", "Ge", "Ge", "Ge", "Ge", "Ge", "Ge", "Ge", "Ge", "Ge", "Ge", "Ge", "Ge", "Ge", "Ge", "Ge", "Ge", "Ge", "Ge", "Ge", "Ge", "Ge", "Ge", "Ge", "Ge", "Ge", "Ge", "Ge", "Ge", "Os", "Os", "Os", "Os", "Os", "Os", "B", "B", "B", "B", "B", "B", "B", "B", "B", "B", "B", "B", "Os", "Os", "Os", "Os", "Os", "Os", "B", "B", "B", "B", "B", "B", "B", "B", "B", "B", "B", "B", "Os", "Os", "Os", "Os", "Os", "Os", "B", "B", "B", "B", "B", "B", "B", "B", "B", "B", "B", "B", "Os", "Os", "Os", "Os", "Os", "Os", "B", "B", "B", "B", "B", "B", "B", "B", "B", "B", "B", "B"], "cartesian_positions_angstrom": [[-2.326, 8.989, -16.523], [-0.991, 5.202, -16.496], [-4.56, 6.88, -16.494], [0.35, 1.429, -16.471], [-3.221, 3.109, -16.457], [2.12, 5.009, -16.474], [-3.731, 10.566, -16.046], [0.676, 6.694, -16.027], [1.992, 2.895, -16.022], [-2.39, 6.76, -16.014], [-4.681, 4.781, -16.012], [-1.033, 2.99, -15.922], [-3.037, 9.589, -14.551], [1.958, 4.077, -14.504], [-1.638, 5.818, -14.489], [-4.697, 5.924, -14.478], [0.674, 7.83, -14.464], [-0.208, 2.164, -14.402], [-6.116, 7.546, -14.152], [0.517, 5.708, -14.131], [-3.078, 7.414, -14.084], [-4.916, 3.763, -14.071], [3.666, 5.506, -14.045], [-1.752, 3.666, -13.995], [-6.285, 5.4, -13.747], [-0.929, 7.258, -13.724], [-4.633, 9.048, -13.653], [-1.896, 1.508, -12.766], [-3.341, 5.233, -12.711], [-0.099, 4.341, -12.108], [-2.157, 8.607, -11.968], [1.774, 2.799, -11.852], [-4.186, 10.013, -11.732], [-3.917, 5.702, -10.228], [1.939, 7.055, -10.188], [-0.07, 5.642, -10.032], [-1.957, 7.173, -9.981], [-5.994, 7.012, -9.972], [3.956, 5.747, -9.812], [-2.037, 2.81, -8.121], [-3.979, 4.319, -8.122], [-0.023, 4.234, -8.032], [1.999, 2.812, -8.015], [-1.969, 8.562, -7.992], [-4.026, 9.89, -7.948], [-2.007, 7.095, -6.02], [-6.02, 7.095, -6.02], [2.007, 7.095, -6.02], [-4.013, 5.676, -6.02], [-8.027, 5.676, -6.02], [0.0, 5.676, -6.02], [-4.013, 4.257, -4.013], [-4.013, 9.932, -4.013], [0.0, 4.257, -4.013], [-2.007, 8.514, -4.013], [-6.02, 8.514, -4.013], [-2.007, 2.838, -4.013], [-2.007, 7.095, -2.007], [-6.02, 7.095, -2.007], [2.007, 7.095, -2.007], [-4.013, 5.676, -2.007], [-8.027, 5.676, -2.007], [0.0, 5.676, -2.007], [-4.013, 4.257, 0.0], [-4.013, 9.932, 0.0], [0.0, 4.257, 0.0], [-2.007, 8.514, 0.0], [-6.02, 8.514, 0.0], [-2.007, 2.838, 0.0], [-2.007, 7.095, 2.007], [-6.02, 7.095, 2.007], [2.007, 7.095, 2.007], [-4.013, 5.676, 2.007], [-8.027, 5.676, 2.007], [0.0, 5.676, 2.007], [-4.013, 4.257, 4.013], [-4.013, 9.932, 4.013], [0.0, 4.257, 4.013], [-2.007, 8.514, 4.013], [-6.02, 8.514, 4.013], [-2.007, 2.838, 4.013], [-2.007, 7.095, 6.02], [-6.02, 7.095, 6.02], [2.007, 7.095, 6.02], [-4.013, 5.676, 6.02], [-8.027, 5.676, 6.02], [0.0, 5.676, 6.02], [-4.07, 9.797, 7.899], [-1.949, 8.616, 7.935], [-0.028, 4.29, 8.09], [-1.979, 2.816, 8.085], [1.918, 2.752, 8.092], [-3.934, 4.341, 8.1], [-4.095, 10.895, 10.021], [2.101, 6.9, 9.998], [-0.115, 5.872, 10.02], [-1.977, 7.538, 10.093], [-6.194, 6.845, 10.039], [-3.898, 5.888, 10.093], [-4.454, 9.422, 12.287], [-1.447, 9.047, 12.322], [-1.793, 1.758, 12.405], [-0.054, 5.276, 12.417], [-6.685, 7.302, 12.422], [-3.198, 5.452, 12.446], [-3.284, 3.311, 13.716], [-0.168, 3.152, 13.722], [-6.832, 5.07, 13.724], [-4.554, 7.161, 13.726], [2.113, 5.22, 13.735], [-1.533, 6.921, 13.749], [0.618, 6.782, 14.074], [-2.988, 8.599, 14.081], [-0.324, 1.006, 14.09], [-1.68, 4.775, 14.095], [-4.719, 4.92, 14.101], [1.999, 3.048, 14.11], [-3.003, 9.764, 15.582], [-3.986, 3.993, 15.591], [-5.31, 7.783, 15.594], [1.368, 5.892, 15.599], [-0.33, 2.186, 15.599], [-1.679, 5.968, 15.607], [-1.782, 3.868, 16.089], [-0.03, 7.445, 16.095], [3.584, 5.77, 16.095], [1.318, 3.671, 16.101], [-5.365, 5.568, 16.098], [-3.108, 7.669, 16.094], [-1.868, 1.646, 16.552], [-3.207, 5.435, 16.552], [-4.537, 9.223, 16.554], [-1.502, 9.13, 16.551], [-6.848, 7.236, 16.556], [-0.168, 5.337, 16.553], [-2.489, 4.507, 18.055], [-3.824, 8.294, 18.058], [2.868, 6.401, 18.059], [-0.186, 6.509, 18.058], [-5.537, 4.619, 18.058], [1.157, 2.727, 18.062], [-2.565, 2.284, 18.529], [-3.905, 6.068, 18.525], [2.788, 4.178, 18.532], [-0.315, 4.397, 18.516], [-1.65, 8.183, 18.517], [-6.996, 6.293, 18.527], [-1.734, 5.96, 18.993], [-3.069, 9.745, 19.0], [-0.391, 2.177, 19.0], [1.314, 5.851, 18.993], [-4.039, 3.959, 18.992], [-5.372, 7.745, 19.003], [-1.014, 5.02, 20.492], [-2.355, 8.802, 20.498], [0.332, 1.238, 20.506], [1.292, 7.028, 20.499], [-4.066, 5.132, 20.495], [-5.398, 8.92, 20.504], [-1.083, 2.8, 20.982], [-2.437, 6.578, 20.972], [-3.769, 10.364, 20.983], [1.159, 4.913, 20.953], [-4.198, 3.019, 20.958], [-5.522, 6.81, 20.976], [-0.258, 6.47, 21.427], [-5.612, 4.584, 21.431], [1.086, 2.696, 21.452], [2.787, 6.366, 21.44], [-2.566, 4.47, 21.428], [-3.903, 8.258, 21.45], [0.462, 5.534, 22.933], [-4.904, 3.646, 22.924], [-6.212, 7.451, 22.956], [-1.245, 1.854, 22.947], [-2.585, 5.641, 22.937], [-3.931, 9.43, 22.953]]}, "structure_relaxed_in_r2scan": {"lattice_angstrom": [[4.013, 5.676, 0.0], [-8.027, 5.676, 0.0], [3.668, 0.221, 39.863]], "species": ["Os", "Os", "Os", "Os", "Os", "Os", "B", "B", "B", "B", "B", "B", "B", "B", "B", "B", "B", "B", "Os", "Os", "Os", "Os", "Os", "Os", "B", "B", "B", "Ge", "Ge", "Ge", "Ge", "Ge", "Ge", "Ge", "Ge", "Ge", "Ge", "Ge", "Ge", "Ge", "Ge", "Ge", "Ge", "Ge", "Ge", "Ge", "Ge", "Ge", "Ge", "Ge", "Ge", "Ge", "Ge", "Ge", "Ge", "Ge", "Ge", "Ge", "Ge", "Ge", "Ge", "Ge", "Ge", "Ge", "Ge", "Ge", "Ge", "Ge", "Ge", "Ge", "Ge", "Ge", "Ge", "Ge", "Ge", "Ge", "Ge", "Ge", "Ge", "Ge", "Ge", "Ge", "Ge", "Ge", "Ge", "Ge", "Ge", "Ge", "Ge", "Ge", "Ge", "Ge", "Ge", "Ge", "Ge", "Ge", "Ge", "Ge", "Ge", "Ge", "Ge", "Ge", "Ge", "Ge", "Ge", "Os", "Os", "Os", "Os", "Os", "Os", "B", "B", "B", "B", "B", "B", "B", "B", "B", "B", "B", "B", "Os", "Os", "Os", "Os", "Os", "Os", "B", "B", "B", "B", "B", "B", "B", "B", "B", "B", "B", "B", "Os", "Os", "Os", "Os", "Os", "Os", "B", "B", "B", "B", "B", "B", "B", "B", "B", "B", "B", "B", "Os", "Os", "Os", "Os", "Os", "Os", "B", "B", "B", "B", "B", "B", "B", "B", "B", "B", "B", "B"], "cartesian_positions_angstrom": [[-2.368, 8.989, -16.528], [-1.031, 5.209, -16.48], [-4.587, 6.902, -16.488], [0.318, 1.434, -16.476], [-3.267, 3.126, -16.456], [2.076, 5.027, -16.488], [-3.757, 10.573, -16.015], [0.659, 6.722, -15.979], [1.959, 2.923, -15.987], [-2.415, 6.762, -15.96], [-4.704, 4.81, -15.978], [-1.042, 2.995, -15.88], [-3.048, 9.582, -14.525], [1.931, 4.096, -14.476], [-1.634, 5.828, -14.396], [-4.721, 5.932, -14.426], [0.672, 7.87, -14.389], [-0.232, 2.155, -14.374], [-6.142, 7.544, -14.169], [0.522, 5.74, -14.11], [-3.127, 7.403, -14.052], [-4.945, 3.777, -14.068], [3.653, 5.513, -14.02], [-1.714, 3.673, -13.974], [-6.315, 5.392, -13.745], [-0.947, 7.284, -13.682], [-4.671, 9.033, -13.665], [-1.9, 1.505, -12.734], [-3.354, 5.197, -12.702], [-0.084, 4.325, -12.115], [-2.137, 8.574, -11.967], [1.789, 2.784, -11.847], [-4.175, 9.998, -11.72], [-3.892, 5.697, -10.213], [1.948, 7.054, -10.158], [-0.064, 5.623, -10.022], [-1.937, 7.17, -9.954], [-5.966, 7.002, -9.961], [3.969, 5.744, -9.805], [-2.025, 2.816, -8.095], [-3.964, 4.309, -8.103], [-0.006, 4.226, -8.02], [2.012, 2.808, -8.009], [-1.962, 8.571, -7.983], [-4.017, 9.89, -7.942], [-2.007, 7.095, -6.02], [-6.02, 7.095, -6.02], [2.007, 7.095, -6.02], [-4.013, 5.676, -6.02], [-8.027, 5.676, -6.02], [0.0, 5.676, -6.02], [-4.013, 4.257, -4.013], [-4.013, 9.932, -4.013], [0.0, 4.257, -4.013], [-2.007, 8.514, -4.013], [-6.02, 8.514, -4.013], [-2.007, 2.838, -4.013], [-2.007, 7.095, -2.007], [-6.02, 7.095, -2.007], [2.007, 7.095, -2.007], [-4.013, 5.676, -2.007], [-8.027, 5.676, -2.007], [0.0, 5.676, -2.007], [-4.013, 4.257, 0.0], [-4.013, 9.932, 0.0], [0.0, 4.257, 0.0], [-2.007, 8.514, 0.0], [-6.02, 8.514, 0.0], [-2.007, 2.838, 0.0], [-2.007, 7.095, 2.007], [-6.02, 7.095, 2.007], [2.007, 7.095, 2.007], [-4.013, 5.676, 2.007], [-8.027, 5.676, 2.007], [0.0, 5.676, 2.007], [-4.013, 4.257, 4.013], [-4.013, 9.932, 4.013], [0.0, 4.257, 4.013], [-2.007, 8.514, 4.013], [-6.02, 8.514, 4.013], [-2.007, 2.838, 4.013], [-2.007, 7.095, 6.02], [-6.02, 7.095, 6.02], [2.007, 7.095, 6.02], [-4.013, 5.676, 6.02], [-8.027, 5.676, 6.02], [0.0, 5.676, 6.02], [-4.074, 9.79, 7.884], [-1.947, 8.633, 7.926], [-0.029, 4.294, 8.07], [-1.98, 2.828, 8.068], [1.908, 2.754, 8.069], [-3.931, 4.358, 8.096], [-4.084, 10.896, 9.988], [2.121, 6.909, 9.987], [-0.094, 5.876, 9.994], [-1.941, 7.551, 10.075], [-6.19, 6.86, 10.036], [-3.876, 5.927, 10.087], [-4.429, 9.447, 12.216], [-1.446, 9.001, 12.291], [-1.791, 1.732, 12.394], [-0.071, 5.268, 12.381], [-6.69, 7.324, 12.404], [-3.196, 5.408, 12.419], [-3.303, 3.265, 13.72], [-0.198, 3.166, 13.732], [-6.855, 5.07, 13.701], [-4.562, 7.114, 13.719], [2.093, 5.176, 13.735], [-1.569, 6.91, 13.748], [0.591, 6.751, 14.058], [-3.015, 8.574, 14.056], [-0.342, 0.988, 14.064], [-1.704, 4.753, 14.094], [-4.744, 4.898, 14.087], [1.98, 3.029, 14.093], [-3.027, 9.732, 15.549], [-4.016, 3.974, 15.569], [-5.333, 7.768, 15.564], [1.332, 5.872, 15.572], [-0.354, 2.156, 15.573], [-1.707, 5.933, 15.585], [-1.79, 3.847, 16.114], [-0.039, 7.432, 16.11], [3.582, 5.756, 16.107], [1.315, 3.656, 16.11], [-5.377, 5.559, 16.107], [-3.115, 7.653, 16.109], [-1.867, 1.627, 16.543], [-3.21, 5.415, 16.55], [-4.537, 9.206, 16.544], [-1.506, 9.122, 16.539], [-6.848, 7.229, 16.549], [-0.17, 5.326, 16.551], [-2.503, 4.508, 18.045], [-3.835, 8.297, 18.043], [2.859, 6.401, 18.041], [-0.194, 6.487, 18.046], [-5.546, 4.602, 18.038], [1.152, 2.71, 18.045], [-2.567, 2.286, 18.518], [-3.914, 6.071, 18.513], [2.785, 4.183, 18.52], [-0.303, 4.387, 18.522], [-1.635, 8.178, 18.514], [-6.979, 6.286, 18.525], [-1.716, 5.949, 18.995], [-3.05, 9.736, 18.998], [-0.369, 2.162, 19.001], [1.332, 5.862, 18.996], [-4.025, 3.97, 18.99], [-5.355, 7.758, 19.0], [-1.015, 5.035, 20.484], [-2.36, 8.819, 20.483], [0.329, 1.252, 20.494], [1.296, 7.021, 20.484], [-4.064, 5.124, 20.479], [-5.395, 8.91, 20.486], [-1.079, 2.813, 20.972], [-2.435, 6.591, 20.959], [-3.772, 10.377, 20.973], [1.181, 4.915, 20.951], [-4.184, 3.02, 20.948], [-5.505, 6.815, 20.971], [-0.227, 6.474, 21.428], [-5.589, 4.59, 21.427], [1.111, 2.703, 21.453], [2.812, 6.385, 21.446], [-2.542, 4.488, 21.424], [-3.882, 8.275, 21.447], [0.487, 5.559, 22.932], [-4.884, 3.673, 22.912], [-6.195, 7.477, 22.95], [-1.226, 1.86, 22.944], [-2.559, 5.653, 22.931], [-3.917, 9.442, 22.943]]}}, {"contact_face": "(010)", "contact_strains_percent": [-1.3, -1.5], "area_angstrom2": 68.3, "formula": "B72Ge78Os42", "electron_barrier_eV": 0.61, "hole_barrier_eV": 0.05, "interface_energy_J_per_m2": 1.47, "k_mesh": [4, 4, 1], "largest_force_eV_per_angstrom": 0.037, "relaxation_settled": true, "thickest_mixed_layer_angstrom": 0.0, "contact_atoms": 114, "contact_atoms_over_3.6_angstrom_from_the_semiconductors": 78, "structure_from_the_learned_potential": {"lattice_angstrom": [[4.013, 5.676, 0.0], [-8.027, 5.676, 0.0], [2.653, -1.879, 41.855]], "species": ["Os", "Os", "Os", "Os", "Os", "Os", "B", "B", "B", "B", "B", "B", "B", "B", "B", "B", "B", "B", "Os", "Os", "Os", "Os", "Os", "Os", "Ge", "Ge", "Ge", "Ge", "Ge", "Ge", "Ge", "Ge", "Ge", "Ge", "Ge", "Ge", "Ge", "Ge", "Ge", "Ge", "Ge", "Ge", "Ge", "Ge", "Ge", "Ge", "Ge", "Ge", "Ge", "Ge", "Ge", "Ge", "Ge", "Ge", "Ge", "Ge", "Ge", "Ge", "Ge", "Ge", "Ge", "Ge", "Ge", "Ge", "Ge", "Ge", "Ge", "Ge", "Ge", "Ge", "Ge", "Ge", "Ge", "Ge", "Ge", "Ge", "Ge", "Ge", "Ge", "Ge", "Ge", "Ge", "Ge", "Ge", "Ge", "Ge", "Ge", "Ge", "Ge", "Ge", "Ge", "Ge", "Ge", "Ge", "Ge", "Ge", "Ge", "Ge", "Ge", "Ge", "Ge", "Ge", "Os", "Os", "Os", "Os", "Os", "Os", "B", "B", "B", "B", "B", "B", "B", "B", "B", "B", "B", "B", "Os", "Os", "Os", "Os", "Os", "Os", "B", "B", "B", "B", "B", "B", "B", "B", "B", "B", "B", "B", "Os", "Os", "Os", "Os", "Os", "Os", "B", "B", "B", "B", "B", "B", "B", "B", "B", "B", "B", "B", "Os", "Os", "Os", "Os", "Os", "Os", "B", "B", "B", "B", "B", "B", "B", "B", "B", "B", "B", "B", "Os", "Os", "Os", "Os", "Os", "Os", "B", "B", "B", "B", "B", "B", "B", "B", "B", "B", "B", "B"], "cartesian_positions_angstrom": [[-2.579, 8.044, -16.225], [0.087, 0.444, -16.213], [-3.896, 3.324, -16.178], [-1.203, 4.259, -16.169], [-5.257, 7.081, -16.172], [1.442, 5.189, -16.153], [-1.919, 6.214, -15.298], [-3.272, 9.954, -15.281], [-0.584, 2.406, -15.222], [0.752, 7.176, -15.191], [2.083, 3.334, -15.182], [-4.586, 5.249, -15.188], [-0.959, 7.736, -14.763], [-6.302, 5.785, -14.776], [-3.619, 6.771, -14.753], [3.06, 4.822, -14.737], [-2.29, 2.998, -14.714], [0.398, 3.907, -14.708], [-0.306, 5.798, -14.009], [2.446, 6.733, -13.993], [1.056, 1.919, -13.945], [-2.944, 4.894, -13.891], [-4.267, 8.629, -13.868], [-1.657, 9.601, -13.866], [-2.153, 7.226, -12.668], [-3.722, 10.93, -12.643], [-1.892, 2.829, -12.269], [0.165, 4.279, -12.129], [-4.296, 4.483, -11.952], [-5.818, 8.508, -11.958], [0.003, 0.098, -10.185], [-2.009, 6.991, -10.16], [-2.059, 1.5, -10.12], [0.033, 5.627, -10.033], [-5.997, 7.152, -9.935], [-4.051, 5.666, -9.862], [-2.041, 8.47, -8.116], [-4.0, 10.0, -8.123], [-1.989, 2.819, -8.041], [0.004, 4.264, -8.01], [2.03, 2.894, -7.971], [-4.029, 4.179, -7.959], [-2.007, 7.095, -6.02], [-6.02, 7.095, -6.02], [2.007, 7.095, -6.02], [-4.013, 5.676, -6.02], [-8.027, 5.676, -6.02], [0.0, 5.676, -6.02], [-4.013, 4.257, -4.013], [-4.013, 9.932, -4.013], [0.0, 4.257, -4.013], [-2.007, 8.514, -4.013], [-6.02, 8.514, -4.013], [-2.007, 2.838, -4.013], [-2.007, 7.095, -2.007], [-6.02, 7.095, -2.007], [2.007, 7.095, -2.007], [-4.013, 5.676, -2.007], [-8.027, 5.676, -2.007], [0.0, 5.676, -2.007], [-4.013, 4.257, 0.0], [-4.013, 9.932, 0.0], [0.0, 4.257, 0.0], [-2.007, 8.514, 0.0], [-6.02, 8.514, 0.0], [-2.007, 2.838, 0.0], [-2.007, 7.095, 2.007], [-6.02, 7.095, 2.007], [2.007, 7.095, 2.007], [-4.013, 5.676, 2.007], [-8.027, 5.676, 2.007], [0.0, 5.676, 2.007], [-4.013, 4.257, 4.013], [-4.013, 9.932, 4.013], [0.0, 4.257, 4.013], [-2.007, 8.514, 4.013], [-6.02, 8.514, 4.013], [-2.007, 2.838, 4.013], [-2.007, 7.095, 6.02], [-6.02, 7.095, 6.02], [2.007, 7.095, 6.02], [-4.013, 5.676, 6.02], [-8.027, 5.676, 6.02], [0.0, 5.676, 6.02], [-4.034, 9.857, 7.96], [-1.984, 2.891, 7.974], [-4.012, 4.261, 8.008], [-1.995, 8.495, 8.038], [0.011, 4.324, 8.125], [-6.058, 8.469, 8.115], [-4.056, 11.333, 9.873], [-1.983, 1.472, 9.941], [-3.984, 5.627, 10.028], [-2.062, 7.174, 10.114], [-6.029, 6.985, 10.155], [-0.001, 5.776, 10.188], [-4.279, 10.114, 11.949], [-1.818, 2.839, 11.959], [-3.862, 4.281, 12.126], [-1.909, 8.506, 12.259], [0.291, 5.26, 12.646], [-6.182, 7.232, 12.663], [2.351, 3.931, 13.87], [-0.263, 2.96, 13.869], [-2.95, 10.575, 13.9], [1.047, 7.605, 13.953], [-1.581, 6.74, 13.992], [-4.33, 5.806, 14.002], [-3.629, 3.918, 14.704], [-2.301, 8.68, 14.716], [-0.962, 4.83, 14.73], [0.384, 1.103, 14.75], [1.715, 5.792, 14.772], [-4.983, 7.743, 14.76], [3.43, 5.258, 15.188], [-1.942, 3.342, 15.181], [-3.275, 7.182, 15.19], [-0.598, 8.092, 15.219], [0.73, 4.286, 15.28], [-5.942, 6.224, 15.297], [-2.582, 5.2, 16.148], [-1.254, 1.416, 16.169], [-5.23, 4.27, 16.166], [-3.91, 9.009, 16.175], [0.077, 6.132, 16.207], [1.422, 2.379, 16.221], [-3.269, 7.157, 17.093], [0.734, 4.323, 17.146], [-5.949, 6.211, 17.136], [-0.598, 8.102, 17.103], [-1.936, 3.37, 17.097], [3.418, 5.267, 17.111], [-2.303, 8.676, 17.623], [1.716, 5.832, 17.642], [-4.965, 7.734, 17.634], [-3.638, 3.941, 17.626], [-0.98, 4.877, 17.642], [0.363, 1.102, 17.645], [-1.656, 6.833, 18.54], [2.361, 3.995, 18.562], [-4.326, 5.888, 18.545], [1.019, 7.778, 18.544], [-0.324, 3.046, 18.563], [-2.995, 10.616, 18.559], [-2.307, 8.666, 19.477], [1.71, 5.833, 19.487], [-4.979, 7.721, 19.484], [-3.644, 3.938, 19.477], [-0.972, 4.886, 19.486], [0.371, 1.101, 19.49], [-3.267, 7.136, 19.993], [0.744, 4.296, 20.001], [-5.94, 6.19, 19.999], [-0.594, 8.079, 19.989], [-1.937, 3.35, 19.997], [3.422, 5.244, 20.004], [-3.92, 8.972, 20.924], [0.096, 6.136, 20.925], [1.434, 2.35, 20.93], [-5.258, 4.242, 20.92], [-2.582, 5.191, 20.922], [-1.241, 1.406, 20.93], [-3.277, 7.136, 21.854], [0.746, 4.3, 21.859], [-5.946, 6.188, 21.863], [-0.597, 8.083, 21.851], [-1.934, 3.355, 21.852], [3.421, 5.245, 21.862], [-2.313, 8.673, 22.366], [1.708, 5.832, 22.372], [-4.983, 7.726, 22.377], [-3.646, 3.945, 22.366], [-0.971, 4.887, 22.366], [0.368, 1.102, 22.378], [-1.667, 6.831, 23.289], [2.359, 3.997, 23.31], [-4.337, 5.888, 23.31], [1.017, 7.78, 23.292], [-0.325, 3.049, 23.297], [-2.998, 10.617, 23.314], [-2.326, 8.659, 24.21], [1.717, 5.841, 24.222], [-4.983, 7.723, 24.228], [-3.643, 3.939, 24.212], [-0.982, 4.884, 24.211], [0.367, 1.107, 24.233], [-3.282, 7.155, 24.756], [0.732, 4.32, 24.719], [-5.957, 6.209, 24.75], [-0.612, 8.106, 24.706], [-1.942, 3.376, 24.743], [3.413, 5.266, 24.761]]}, "structure_relaxed_in_r2scan": {"lattice_angstrom": [[4.013, 5.676, 0.0], [-8.027, 5.676, 0.0], [2.655, -1.888, 41.755]], "species": ["Os", "Os", "Os", "Os", "Os", "Os", "B", "B", "B", "B", "B", "B", "B", "B", "B", "B", "B", "B", "Os", "Os", "Os", "Os", "Os", "Os", "Ge", "Ge", "Ge", "Ge", "Ge", "Ge", "Ge", "Ge", "Ge", "Ge", "Ge", "Ge", "Ge", "Ge", "Ge", "Ge", "Ge", "Ge", "Ge", "Ge", "Ge", "Ge", "Ge", "Ge", "Ge", "Ge", "Ge", "Ge", "Ge", "Ge", "Ge", "Ge", "Ge", "Ge", "Ge", "Ge", "Ge", "Ge", "Ge", "Ge", "Ge", "Ge", "Ge", "Ge", "Ge", "Ge", "Ge", "Ge", "Ge", "Ge", "Ge", "Ge", "Ge", "Ge", "Ge", "Ge", "Ge", "Ge", "Ge", "Ge", "Ge", "Ge", "Ge", "Ge", "Ge", "Ge", "Ge", "Ge", "Ge", "Ge", "Ge", "Ge", "Ge", "Ge", "Ge", "Ge", "Ge", "Ge", "Os", "Os", "Os", "Os", "Os", "Os", "B", "B", "B", "B", "B", "B", "B", "B", "B", "B", "B", "B", "Os", "Os", "Os", "Os", "Os", "Os", "B", "B", "B", "B", "B", "B", "B", "B", "B", "B", "B", "B", "Os", "Os", "Os", "Os", "Os", "Os", "B", "B", "B", "B", "B", "B", "B", "B", "B", "B", "B", "B", "Os", "Os", "Os", "Os", "Os", "Os", "B", "B", "B", "B", "B", "B", "B", "B", "B", "B", "B", "B", "Os", "Os", "Os", "Os", "Os", "Os", "B", "B", "B", "B", "B", "B", "B", "B", "B", "B", "B", "B"], "cartesian_positions_angstrom": [[-2.568, 8.06, -16.204], [0.117, 0.468, -16.201], [-3.894, 3.333, -16.137], [-1.191, 4.274, -16.168], [-5.241, 7.083, -16.124], [1.437, 5.209, -16.131], [-1.902, 6.235, -15.236], [-3.264, 9.983, -15.23], [-0.574, 2.439, -15.184], [0.761, 7.19, -15.156], [2.1, 3.35, -15.138], [-4.569, 5.251, -15.157], [-0.94, 7.73, -14.731], [-6.277, 5.775, -14.74], [-3.595, 6.76, -14.715], [3.067, 4.827, -14.688], [-2.271, 3.009, -14.691], [0.425, 3.908, -14.67], [-0.278, 5.796, -13.977], [2.45, 6.747, -13.98], [1.068, 1.89, -13.943], [-2.927, 4.894, -13.857], [-4.216, 8.623, -13.862], [-1.626, 9.561, -13.882], [-2.172, 7.272, -12.604], [-3.826, 10.975, -12.601], [-1.814, 2.818, -12.167], [0.179, 4.34, -12.011], [-4.206, 4.298, -11.907], [-5.854, 8.534, -11.958], [-0.008, 0.092, -10.132], [-2.022, 6.984, -10.109], [-2.06, 1.503, -10.044], [0.022, 5.663, -9.967], [-5.99, 7.132, -9.953], [-4.06, 5.636, -9.865], [-2.05, 8.482, -8.092], [-4.009, 9.98, -8.092], [-1.987, 2.842, -8.007], [0.013, 4.263, -7.988], [2.023, 2.879, -7.979], [-4.035, 4.176, -7.947], [-2.007, 7.095, -6.02], [-6.02, 7.095, -6.02], [2.007, 7.095, -6.02], [-4.013, 5.676, -6.02], [-8.027, 5.676, -6.02], [0.0, 5.676, -6.02], [-4.013, 4.257, -4.013], [-4.013, 9.932, -4.013], [0.0, 4.257, -4.013], [-2.007, 8.514, -4.013], [-6.02, 8.514, -4.013], [-2.007, 2.838, -4.013], [-2.007, 7.095, -2.007], [-6.02, 7.095, -2.007], [2.007, 7.095, -2.007], [-4.013, 5.676, -2.007], [-8.027, 5.676, -2.007], [0.0, 5.676, -2.007], [-4.013, 4.257, 0.0], [-4.013, 9.932, 0.0], [0.0, 4.257, 0.0], [-2.007, 8.514, 0.0], [-6.02, 8.514, 0.0], [-2.007, 2.838, 0.0], [-2.007, 7.095, 2.007], [-6.02, 7.095, 2.007], [2.007, 7.095, 2.007], [-4.013, 5.676, 2.007], [-8.027, 5.676, 2.007], [0.0, 5.676, 2.007], [-4.013, 4.257, 4.013], [-4.013, 9.932, 4.013], [0.0, 4.257, 4.013], [-2.007, 8.514, 4.013], [-6.02, 8.514, 4.013], [-2.007, 2.838, 4.013], [-2.007, 7.095, 6.02], [-6.02, 7.095, 6.02], [2.007, 7.095, 6.02], [-4.013, 5.676, 6.02], [-8.027, 5.676, 6.02], [0.0, 5.676, 6.02], [-4.04, 9.852, 7.951], [-1.995, 2.878, 7.982], [-4.006, 4.264, 7.993], [-1.993, 8.517, 8.01], [-0.002, 4.304, 8.095], [-6.07, 8.481, 8.095], [-4.069, 11.311, 9.872], [-1.987, 1.457, 9.958], [-4.004, 5.662, 9.978], [-2.07, 7.176, 10.05], [-6.047, 6.986, 10.118], [-0.018, 5.766, 10.14], [-4.221, 9.978, 11.92], [-1.861, 2.855, 11.965], [-3.854, 4.337, 12.024], [-1.834, 8.491, 12.177], [0.171, 5.301, 12.612], [-6.213, 7.283, 12.614], [2.365, 3.888, 13.898], [-0.227, 2.953, 13.87], [-2.946, 10.572, 13.871], [1.048, 7.571, 13.956], [-1.586, 6.748, 13.994], [-4.313, 5.796, 13.99], [-3.61, 3.91, 14.688], [-2.291, 8.687, 14.704], [-0.966, 4.829, 14.704], [0.396, 1.088, 14.729], [1.731, 5.781, 14.754], [-4.975, 7.731, 14.745], [3.438, 5.255, 15.171], [-1.932, 3.352, 15.155], [-3.275, 7.192, 15.168], [-0.595, 8.116, 15.199], [0.728, 4.31, 15.243], [-5.936, 6.237, 15.249], [-2.599, 5.214, 16.148], [-1.243, 1.41, 16.14], [-5.228, 4.275, 16.186], [-3.917, 9.011, 16.148], [0.099, 6.148, 16.213], [1.424, 2.387, 16.216], [-3.266, 7.17, 17.065], [0.742, 4.32, 17.111], [-5.938, 6.217, 17.105], [-0.593, 8.104, 17.084], [-1.93, 3.369, 17.065], [3.432, 5.276, 17.076], [-2.299, 8.669, 17.596], [1.737, 5.826, 17.617], [-4.955, 7.735, 17.608], [-3.627, 3.936, 17.614], [-0.971, 4.871, 17.618], [0.372, 1.096, 17.618], [-1.645, 6.827, 18.512], [2.378, 3.995, 18.529], [-4.302, 5.894, 18.514], [1.029, 7.776, 18.523], [-0.313, 3.044, 18.532], [-2.965, 10.615, 18.528], [-2.293, 8.656, 19.438], [1.725, 5.823, 19.45], [-4.963, 7.712, 19.446], [-3.628, 3.936, 19.446], [-0.962, 4.876, 19.451], [0.385, 1.091, 19.45], [-3.259, 7.142, 19.964], [0.756, 4.297, 19.962], [-5.927, 6.195, 19.963], [-0.583, 8.079, 19.957], [-1.927, 3.363, 19.975], [3.437, 5.253, 19.97], [-3.916, 8.975, 20.88], [0.105, 6.142, 20.882], [1.44, 2.356, 20.894], [-5.252, 4.245, 20.877], [-2.579, 5.194, 20.894], [-1.24, 1.407, 20.881], [-3.264, 7.147, 21.796], [0.76, 4.302, 21.809], [-5.932, 6.188, 21.812], [-0.584, 8.083, 21.805], [-1.915, 3.358, 21.804], [3.431, 5.255, 21.801], [-2.299, 8.662, 22.317], [1.726, 5.822, 22.322], [-4.964, 7.718, 22.326], [-3.629, 3.93, 22.318], [-0.953, 4.871, 22.324], [0.383, 1.09, 22.329], [-1.652, 6.828, 23.234], [2.383, 4.001, 23.25], [-4.316, 5.885, 23.249], [1.035, 7.778, 23.241], [-0.291, 3.049, 23.249], [-2.982, 10.611, 23.257], [-2.309, 8.654, 24.151], [1.736, 5.843, 24.16], [-4.964, 7.722, 24.157], [-3.616, 3.934, 24.15], [-0.967, 4.882, 24.154], [0.38, 1.103, 24.173], [-3.267, 7.155, 24.706], [0.751, 4.325, 24.665], [-5.944, 6.214, 24.686], [-0.597, 8.104, 24.658], [-1.922, 3.385, 24.694], [3.424, 5.276, 24.703]]}}], "notes_on_the_results": {"notes": ["at hole barriers under 0.02 eV the Fermi level is inside r²SCAN's own valence band, whose holes may hold the barrier up", "the search could add or remove atoms at the chemical potentials given, as if from a reservoir, and the interface energy includes what that gained; had the two crystals been their only source, with pure elements left over, the same cells would give 1.56 J/m², or less if those elements reacted in turn"]}, "run_times": ["structure search with the learned potential PET-MAD, 5 runs (124 to 192 atoms): 495 to 1,064 s each on 16 vCPUs (AMD EPYC, Intel Xeon).", "r²SCAN relaxation in our DFT code, 4 runs (124 to 192 atoms): 154 to 523 s each on 16 vCPUs (AMD EPYC, Intel Xeon).", "r²SCAN single point in our DFT code (124 atoms): 376 s on 16 vCPUs (Intel Xeon).", "r²SCAN single point in our DFT code, 2 runs (128 to 177 atoms): 109 to 287 s each on 16 vCPUs (AMD EPYC).", "r²SCAN single point in our DFT code (192 atoms): 158 s on 60 vCPUs (AMD EPYC)."]}